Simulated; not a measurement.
{"formula": "Sc3S4", "space_group": "C2/m", "property": "dilute substitutional solute", "of": {"solute": "Si"}, "method": {"name": "r²SCAN supercell, relaxed in a fixed cell and corrected for its strain", "program": "dft", "known_error": "In pure non-magnetic metals, plain r²SCAN missed 22 measured heats of solution by 0.13 eV on average and up to 0.5, 32 changes of volume by 0.6 Å³ and up to 3.8, with transition metals' the worst, and 18 bindings with a vacancy by 0.07 eV and up to 0.2, and all three heats at saturation were 0.3 to 0.7 eV too high; no compound was checked."}, "notes": ["One atom of Si took the place of one of S or Sc in a supercell of 56 atoms that repeats every 9.8 Å, and the atoms were relaxed in the fixed cell. Each of four unlike sites was calculated.", "An element's sites are numbered in the order in which the structure lists them."], "structure": {"cell": {"a": 12.216, "b": 3.68, "c": 6.402, "beta": 101.36}, "sites": [["Sc", "2a", 0, 0, 0], ["Sc", "4i", 0.245, 0, 0.742], ["S", "4i", 0.1302, 0, 0.3652], ["S", "4i", 0.3754, 0, 0.1214]], "relaxed_in": "r²SCAN", "starting_structure": "a guess, made by putting other elements into another crystal's structure, and relaxing or resizing it with learned potentials"}, "values": {"replaces": "S", "site": ["S", "4i", 0.3754, 0, 0.1214], "heat_of_solution_from_its_element_eV": 1.32, "chemical_potential_of_the_replaced_atom_for_that_heat_from_its_element_eV": -2.29, "heat_of_solution_at_saturation_eV": 1.32, "change_of_volume_Å3_per_solute_atom": 7.4}, "ground_state": {"method": "r²SCAN", "program": "dft", "energy_above_hull_meV_per_atom": 0, "magnetic_order": "none"}, "notes_on_the_results": {"notes": ["Its heat of solution on S2 is 1.32 eV, counted from Si (space group Fd-3m). That is for the growth of the host that favours the solute most, with a chemical potential, counted from the element at 0 K, of −2.29 eV for S, in equilibrium with solid Sc₅S₆ from Alexandria. The heat would be 2.02 eV on S1, 2.17 eV on Sc2 and 2.49 eV on Sc1, in the growth that favours each. So those differences needn't be site preferences. The Si prefers the site of S2 to that of Sc2 by 1.35 eV where the host is grown poorest in S, and the site of S2 to that of Sc2 by 0.47 eV where it is poorest in Sc. None of the compounds of Si that were calculated would form first in that growth, so the heat at saturation is the same. The higher the heat at saturation, the less dissolves.", "With the Si on S2, relaxing moves the nearest atoms: 5 Sc by 0.03 Å inwards on average. The Si ends 0.16 Å off the site, and as nearest neighbours has 5 Sc at 2.59 to 2.70 Å. By the cell's stress and the host's bulk modulus, each atom of Si would swell the crystal by 7.4 Å³, or 37% of a mean atom's volume. This state has no moments, and no run started with one on the solute.", "On S1 the Si would change the volume by +6.5 Å³, and has 4 Sc at 2.56 to 2.62 Å. On Sc2 it would change the volume by +1.9 Å³, and has 6 S at 2.32 to 2.81 Å. On Sc1 it would change the volume by +1.6 Å³, and has 6 S at 2.53 to 2.56 Å.", "No site between the atoms was calculated. Each cell was relaxed again after the Si had been pushed 0.3 Å off its place, so that no symmetry could hold it. That gained no more than 0.02 eV. A lower form may still have been missed. Zero-point motion and the entropy of vibrations are left out."]}, "run_times": {"this_property": ["Choice of a supercell: 3 s on 16 vCPUs (AMD EPYC).", "r²SCAN single point, 11 runs: from 15 s (7 atoms, 1,176 k-points) to 2.2 min (56 atoms, 147 k-points) on 16 vCPUs, summing to 11 min.", "r²SCAN relaxation in a fixed cell, 12 runs (56 atoms, 18 k-points): from 14 s (4 steps) to 77 s (6 steps) on 16 vCPUs, summing to 7.4 min.", "Together these used 5.0 vCPU-hours.", "Its runs, timed or not, include those on the perfect crystal, but not any shared ones behind its elements' energies and its competing phases."]}}